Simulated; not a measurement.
{"formula": "Cd3O2S", "space_group": "Cc", "property": "point defect", "of": {"defect": "In on Cd's site", "site": ["Cd", "4a", 0, 0.0804, 0]}, "method": {"name": "r²SCAN supercell at one k-point, searched from several starting structures in PBEsol, corrected for its size, and set against HSE06's band edges", "program": "VASP 6.6.1, with our DFT code for the band edges and the permittivity, and pydefect 0.10.1 for the correction"}, "notes": ["Only the nearest neighbours are listed, so longer bonds may be left out.", "The remaining notes are on the crystal's structure and ground state.", "The gap of an oxide of Zn, Cd, In or tetravalent Sn in r²SCAN is often half the real one."], "caution": "Some of these results are doubtful; see the notes after them.", "values": {"host_band_gap_eV": 1.14, "stable_charges": [1, 0], "further_charges_may_be_stable": true, "transition_levels": [{"charges": "+1/0", "above_valence_band_eV": 1.13, "below_conduction_band_eV": 0.01, "kind": "shallow donor"}], "formation_energy_with_fermi_level_at_valence_band_top_eV": {"+1": -1.47, "0": -0.34}, "formation_energy_with_fermi_level_in_mid_gap_eV": -0.9, "growth_for_these_energies": {"favours_the_defect": "most", "chemical_potentials_from_elements_at_0_K_eV": {"In": -0.92, "Cd": 0.0}, "in_equilibrium_with": ["the phases into which the crystal would decompose, in its place", "elemental Cd", "solid CdO from the Materials Project", "solid CdIn₂O₄ from the Materials Project"]}}, "structure": {"cell": {"a": 6.493, "b": 11.371, "c": 6.449, "beta": 108.76}, "sites": [["Cd", "4a", 0, 0.0804, 0], ["Cd", "4a", 0.0561, 0.2263, 0.5059], ["Cd", "4a", 0.0568, 0.3956, 0.0427], ["O", "4a", 0.4116, 0.2587, 0.6427], ["O", "4a", 0.4101, 0.4185, 0.1387], ["S", "4a", 0.4112, 0.0903, 0.1324]], "relaxed_in": "r²SCAN", "starting_structure": "a calculated one from the Alexandria database"}, "ground_state": {"method": "r²SCAN", "program": "our DFT code", "energy_above_hull_meV_per_atom": 88, "magnetic_order": "none"}, "notes_on_the_results": {"notes": ["Its formation energy is below zero at every Fermi level, so either the crystal takes up this defect in bulk, or a competing phase that would limit it isn't listed.", "Charges from +1 to −1 were calculated, in a supercell of 48 atoms whose images lie 9.9 Å apart. There, at one mean-value k-point, away from Γ, VASP relaxed ten defect structures with PBEsol, and then, with r²SCAN, the best at each charge that the defect held. A relaxation stops, often at its first step in the second functional, once it is predicted to gain under 4 meV more in the first or 8 meV in the second, and that gain is counted. One that runs out of steps may have up to 50 meV left. The size correction (after Kumagai and Oba) uses a static permittivity of 10.9 to 11.1 by axis, from our DFT code's perturbation theory with r²SCAN. That functional gives this crystal a direct gap of only 0.42 eV, so the permittivity is a rough one, from a coarse k-mesh that avoids the points of high symmetry. Of three sites it is on the one that is lowest at a charge of +1, by 0.02 and 0.14 eV in PBEsol. Its other charges were started only there, and on another site its levels may differ.", "Aligned by the mean electrostatic potential, HSE06's valence-band top lies 0.50 eV below r²SCAN's, and its conduction-band bottom 0.24 eV above r²SCAN's, whose gap is 0.41 eV with the supercell's settings. Unless it is said below, a deep level stays put while those edges move, so its depth changes by that edge's shift.", "The level (+1/0) is shallow: no deeper state of its electron was found by a search that began in PBEsol, and a hydrogen-like model with a calculated band mass of 0.11 free-electron masses binds it by roughly 0.013 eV.", "At a charge of +1, it has 3 O at 2.08 Å and 1 S at 2.48 Å, where Cd had 3 O at 2.21 Å and 1 S at 2.53 Å.", "These energies put the crystal 88 meV per atom above its competing phases of other formulas, so it is taken as level with them, which narrows the chemical potentials' range or fixes them.", "At a charge of −1 the extra electrons spread widely from each of the search's usual starting structures that settled in PBEsol, whose conduction band lies too low. So three distorted starting structures were relaxed again at a k-point where that band lies 1.02 eV higher. None gave a settled structure with those electrons localised in the gap. A DX centre isn't ruled out.", "O₂ is taken as no richer than at 1000 K and 1 bar, and all else is at 0 K. No growth is in equilibrium with so unstable a crystal. Its own atoms' chemical potentials are on average 0.09 eV higher than those that are used, and one element's may be many times that, which would shift the formation energies, but not the levels."], "on_the_method": {"known_error": "Twenty donors' levels were 0.15 eV from measured ones on average, but the seven deeper than 0.1 eV were 0.4 off and the worst 1.4; formation energies were 0.5 eV off for Schottky and Frenkel pairs, nearly all in halides, and a like calculation of neutral oxygen vacancies was 0.8 eV off."}}, "run_times": {"this_property": ["Our DFT code, r²SCAN single point (12 atoms, 36 k-points): 7 s on 4 vCPUs (AMD EPYC 9R45).", "Our DFT code, HSE06 single point (12 atoms, 80 k-points): 84 s on 16 vCPUs (Intel Xeon).", "Our DFT code, r²SCAN single point with band energies (12 atoms, 100 k-points, bands at 4 k-points): 21 s on 4 vCPUs (Intel Xeon 6975P-C).", "Our DFT code, r²SCAN DFPT permittivity and Born charges with their ground state (12 atoms, 36 k-points): 15 min on 4 vCPUs (Intel Xeon Platinum 8488C).", "Our DFT code, r²SCAN DFPT Γ-point phonons with their ground state (12 atoms, 36 k-points): 75 min on 4 vCPUs (Intel Xeon 6975P-C).", "pydefect, finite-size charge corrections, 9 runs: 2 to 3 s each on 4 vCPUs (Intel Xeon), summing to 21 s.", "Its runs, timed or not, include those on the perfect crystal, and any on an element, but not those behind its hull of competing phases."]}}